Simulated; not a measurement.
{"formula": "Sr2Co(SeO3)3", "space_group": "P-1", "property": "lattice thermal conductivity", "of": {"temperature_K": 300}, "method": {"name": "the phonons' Boltzmann equation with three-phonon, four-phonon and isotope scattering but none by spins, and wave-like tunnelling between branches, on forces from r²SCAN+U", "program": "The DFT code, phono3py 4.13 and FourPhonon 1.3, with our own scripts for the force constants", "known_error": "In our test of r²SCAN near 300 K on 7 crystals with such strongly damped phonons, it was typically a factor of 1.4 from the measured value, and mostly too low. None of those was a metal or a magnet, or held hydrogen."}, "notes": ["The crystal is taken as perfectly ordered, and any mixing of its elements on one kind of site, as in a solid solution, would usually lower the conductivity, and greatly if their masses differ widely.", "The conductivity is a mean over directions, for the perfect lattice as it is at 0 K, whether or not that survives to this temperature.", "The force constants were fitted to the forces in 64 randomly displaced supercells, with Born charges found by perturbation theory with PBEsol+U, on the crystal as relaxed in that, with a U of 3.32 eV on Co.", "The forces are those of the antiferromagnetic state that was calculated, at 0 K. Heat that the spins carry is left out, and so is their scattering of phonons. That scattering would lower the lattice's part, above all where the spins are disordered. In our test at 300 K, MnF₂, MnO and MnTe, and NiO and Fe₂O₃ with a U, came out at 0.7 to 1.4 times their measured conductivities, but Cr₂O₃ at 3.4 times.", "The strongest bonds set the cubic forces' share, which says little of a loosely held atom.", "The carriers' medians are weighted by the heat that each mode carries, and that of the free path needn't be the product of the other two. These medians follow whichever modes still carry the heat, so more scattering can raise them.", "Branches are counted from the lowest at each wavevector.", "The phonons' mesh has 175 wavevectors, and a listed mode's share of the heat is that of all its equivalent wavevectors together. The modes nearest Γ also stand for the longer waves that the mesh misses, so their shares, and those of the lowest frequencies, depend on the mesh.", "Tunnelling between branches is in the conductivity, and is left out of the shares of the heat and of the medians.", "An element's sites are numbered in the order in which the structure lists them.", "The heat capacity and the diffusivity too are the vibrations' alone.", "Wavevectors q are in the reciprocal axes of the conventional cell.", "The remaining notes are on the crystal's structure and ground state.", "In our tests on oxides, the gap in r²SCAN with a U missed measured ones by 0.5 eV on average, and was about as often too wide as too narrow.", "r²SCAN+U can choose the wrong magnetic order, or give one to a crystal that really has none."], "caution": "Some of these results are doubtful; see the notes after them.", "values": {"conductivity_W_per_m_K": 1.3, "conductivity_by_axis_W_per_m_K": {"a": 1.2, "b": 1.2, "c": 1.5}, "principal_conductivities_W_per_m_K": [1.2, 1.3, 1.5], "isotopically_pure_conductivity_W_per_m_K": 1.3, "conductivity_in_100_nm_grains_W_per_m_K": 1.1, "conductivity_by_axis_within_one_100_nm_grain_W_per_m_K": {"a": 1.1, "b": 1.1, "c": 1.3}, "frequency_below_which_heat_is_carried_in_100_nm_grains_cm-1": {"50%": 40, "90%": 129}, "percent_of_heat_by_the_lowest_three_branches_in_100_nm_grains": 71, "lattice_thermal_diffusivity_mm2_per_s": 0.62, "isochoric_heat_capacity_MJ_per_m3_K": 2.15, "heat_carriers": {"median_free_path_nm": 19, "median_speed_km_per_s": 2.2, "median_lifetime_ps": 7.5, "percent_of_heat_capacity_that_carries_half_the_heat": 0.53}, "frequency_below_which_heat_is_carried_cm-1": {"50%": 38, "90%": 114}, "percent_of_heat_by_frequency_cm-1": {"0 to 20": 13, "20 to 40": 44, "40 to 60": 20, "60 to 80": 5, "80 to 100": 5, "100 to 120": 3, "120 to 140": 2, "140 to 160": 1, "160 to 180": 1, "over 180": 5}, "percent_of_heat_by_branch": {"1": 29, "2": 28, "3": 19, "4": 3, "5": 1, "6": 1, "7 to 90": 19}, "modes_that_carry_the_most_heat": [{"branch": 1, "at": "q = (0, 0, 1/5)", "equivalent_wavevectors": 2, "frequency_cm-1": 19, "speed_km_per_s": 2.2, "lifetime_ps": 38, "percent_of_heat": 3.6}, {"branch": 3, "at": "q = (0, 1/5, 0)", "equivalent_wavevectors": 2, "frequency_cm-1": 37, "speed_km_per_s": 3.9, "lifetime_ps": 8.4, "percent_of_heat": 2.9}, {"branch": 3, "at": "q = (1/7, 0, −1/5)", "equivalent_wavevectors": 2, "frequency_cm-1": 39, "speed_km_per_s": 3.9, "lifetime_ps": 9.5, "percent_of_heat": 2.7}, {"branch": 3, "at": "q = (1/7, 0, 0)", "equivalent_wavevectors": 2, "frequency_cm-1": 27, "speed_km_per_s": 4.0, "lifetime_ps": 11, "percent_of_heat": 2.7}, {"branch": 2, "at": "q = (1/7, 0, 0)", "equivalent_wavevectors": 2, "frequency_cm-1": 18, "speed_km_per_s": 2.7, "lifetime_ps": 24, "percent_of_heat": 2.7}, {"branch": 1, "at": "q = (0, 1/5, 0)", "equivalent_wavevectors": 2, "frequency_cm-1": 19, "speed_km_per_s": 2.2, "lifetime_ps": 25, "percent_of_heat": 2.6}, {"branch": 3, "at": "q = (0, 0, 1/5)", "equivalent_wavevectors": 2, "frequency_cm-1": 35, "speed_km_per_s": 3.9, "lifetime_ps": 8.6, "percent_of_heat": 2.5}, {"branch": 1, "at": "q = (1/7, 0, −1/5)", "equivalent_wavevectors": 2, "frequency_cm-1": 17, "speed_km_per_s": 2.2, "lifetime_ps": 25, "percent_of_heat": 2.2}], "heat_capacity_weighted_anharmonic_linewidth_percent_of_frequency": 4.0, "cubic_forces_at_classical_thermal_displacements_percent_of_harmonic": 16, "four_phonon_percent_of_heat_carrying_phonons_scattering": 14, "tunnelling_percent_of_conductivity": 27}, "structure": {"cell": {"a": 7.343, "b": 7.659, "c": 8.749, "alpha": 103.37, "beta": 105.59, "gamma": 95.42}, "sites": [["Sr", "2i", 0.1262, 0.4845, 0.3053], ["Sr", "2i", 0.2539, 0.9106, 0.1102], ["Co", "2i", 0.4037, 0.6637, 0.745], ["Se", "2i", 0.134, 0.9162, 0.7048], ["Se", "2i", 0.2652, 0.3642, 0.9135], ["Se", "2i", 0.4027, 0.2102, 0.5427], ["O", "2i", 0.013, 0.1258, 0.1825], ["O", "2i", 0.0254, 0.2965, 0.8551], ["O", "2i", 0.1318, 0.6989, 0.5954], ["O", "2i", 0.2693, 0.5896, 0.9106], ["O", "2i", 0.3272, 0.3676, 0.116], ["O", "2i", 0.3356, 0.4204, 0.568], ["O", "2i", 0.3517, 0.9456, 0.8504], ["O", "2i", 0.3736, 0.7506, 0.3279], ["O", "2i", 0.4393, 0.1799, 0.3556]], "relaxed_in": "r²SCAN+U (U = 2.3 eV on Co)", "starting_structure": "a calculated one from the Materials Project"}, "ground_state": {"method": "r²SCAN+U", "program": "dft", "energy_above_hull_meV_per_atom": 0, "magnetic_order": "antiferromagnetic"}, "notes_on_the_results": {"notes": ["Those differ slightly, which adds to the error of any difference between the runs, and can by itself fail a check.", "The direction of the lowest principal value lies 30° from the normal to a and c.", "The conductivity would be 13% higher without four-phonon scattering, and unchanged in the relaxation-time approximation.", "Our own correction for the longest sound waves, which phono3py's mesh samples poorly, gives 14% of the conductivity.", "The grains' walls are taken to scatter every phonon. The conductivity in grains includes 0.36 W/(m K) of tunnelling, which was calculated again with the walls' scattering added to the modes' widths. The values by axis within one grain include tunnelling.", "Tunnelling isn't calculated again for the mean values without four-phonon scattering and with one isotope of each element, but is held at 0.36 W/(m K).", "By the fitted force constants, the lowest optical mode at Γ is 59 cm⁻¹, with 36% of its kinetic energy on O (10% on O2), 35% on Se (18% on Se1 and 13% on Se2) and 24% on Sr (22% on Sr1); and the lowest mode of the waves that double the cell, at q = (0, 0, 1/2), is 38 cm⁻¹, with 35% of its kinetic energy on Se (19% on Se2), 34% on Sr (23% on Sr2 and 11% on Sr1) and 22% on O. Under 40 cm⁻¹ the fit can be off by tens of cm⁻¹, and can hide a weak instability. A mode can be low because its atoms are heavy, so these shares needn't show which atom is held most loosely.", "At 300 K its phonons are strongly damped. Heat then also shifts their frequencies, which is left out, and can change the value by a third or more.", "A separate calculation of its harmonic spectrum, by frozen waves, found no imaginary mode at its own wavevectors."]}, "run_times": {"this_property": ["Drawing of randomly displaced supercells: 13 s on 4 vCPUs (AMD EPYC).", "r²SCAN+U single point, 65 runs (spin-polarised): from 1.8 min (180 atoms, 1 k-point) to 35 min (300 atoms, 2 k-points) on 16 vCPUs (AMD EPYC), summing to 12 h.", "r²SCAN+U single point, 2 runs (300 atoms, 2 k-points, spin-polarised): 17 to 28 min each on 32 vCPUs.", "r²SCAN+U single point, with its SCF unconverged, 4 runs (spin-polarised): from 41 min (180 atoms, 2 k-points) to 99 min (300 atoms, 1 k-point) on 16 vCPUs (AMD EPYC), summing to 4.2 h.", "r²SCAN+U single point, with its SCF unconverged, 4 runs (300 atoms, 2 k-points, spin-polarised): 67 min to 2.2 h each on 32 vCPUs (AMD EPYC), summing to 6.6 h.", "r²SCAN+U single point, 4 runs (spin-polarised): from 32 min (240 atoms, 1 k-point) to 85 min (300 atoms, 1 k-point) on 32 vCPUs (Intel Xeon), summing to 4.2 h.", "r²SCAN+U single point, unfinished (240 atoms, 2 k-points, spin-polarised): 5.0 h on 16 vCPUs (AMD EPYC).", "r²SCAN+U single point, out of memory, 2 runs (300 atoms, 2 k-points, spin-polarised): 23 to 28 s each on 32 vCPUs (AMD EPYC).", "PBEsol+U single point, 3 runs (60 atoms, spin-polarised): from 19 s (12 k-points) to 80 s (60 k-points) on 16 vCPUs (AMD EPYC), summing to 2.2 min.", "PBEsol+U search for the lowest filling of the orbitals (60 atoms, 4 k-points, spin-polarised, light settings): 70 s on 16 vCPUs (AMD EPYC).", "PBEsol+U relaxation (60 atoms, 12 k-points, spin-polarised, 7 steps): 51 s on 16 vCPUs (AMD EPYC).", "PBEsol+U single point with band energies, 2 runs (60 atoms, 60 k-points, spin-polarised): 82 s (bands at 15 k-points) and 2.5 min (bands at 69 k-points) on 16 vCPUs (AMD EPYC).", "PBEsol+U DFPT permittivity and Born charges with their ground state (60 atoms, 24 k-points, 64-point k-mesh for the field's response in a reduced basis, spin-polarised): 33 min on 32 vCPUs (Intel Xeon).", "phono3py and FourPhonon, phonon Boltzmann transport with three-phonon scattering and randomly sampled four-phonon processes, after a fit of force constants to given forces (30 atoms, 175 three-phonon q-points): 27 min on 32 vCPUs (AMD EPYC).", "Together these used 735 vCPU-hours."]}}